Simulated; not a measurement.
{"formula": "KCoSnO4", "space_group": "P2/m", "property": "relaxed structure and formation energy", "method": {"name": "r²SCAN+U (U = 2.3 eV on Co)", "program": "dft", "known_error": "On oxides and halides with a U in our tests, it missed measured formation enthalpies by 0.03 eV per atom and volumes by 1% on average. Its competing phases and elements may have used any of our builds. Put on one zero, their energies agreed within 0.13 meV per atom in nine of ten, but about one magnetic run in fifty ended in another state."}, "notes": ["A learned potential took the relaxation's first steps, and DFT finished it. No distortion of lower symmetry was looked for, except any that an order of spins or orbitals brings, so the crystal may be unstable against one.", "The values with spin–orbit coupling rest on a further run, with no atom moved. All the others leave it out.", "The hull is built from a list of measured and predicted phases of these elements, in the same method. Most of those were relaxed by a learned potential and then loosely by DFT, which in a few left the potential's cell as it was.", "The energies of the metals with a U, and of O₂, F₂ and Cl₂, each have a shift that is fitted to measured formation enthalpies.", "A label such as O1 counts that element's sites, in the structure's order.", "The formation energy is relative to bcc K, Co's fitted energy, grey Sn and O₂'s fitted energy.", "Our list of phases has no other structure of this formula, so none was compared.", "In a compound of low-spin Fe, Co or Ni without moments, the gap in r²SCAN+U can be too wide as well as too narrow."], "structure": {"cell": {"a": 5.149, "b": 3.053, "c": 6.282, "beta": 90.98}, "sites": [["K", "1a", 0, 0, 0], ["Co", "1c", 0, 0, 0.5], ["Sn", "1h", 0.5, 0.5, 0.5], ["O", "2m", 0.3206, 0, 0.6652], ["O", "2n", 0.145, 0.5, 0.3416]], "relaxed_in": "r²SCAN+U (U = 2.3 eV on Co)", "before_relaxation": {"source": "a calculated one, made by putting other elements into a structure from the Materials Project or the Crystallography Open Database and relaxing it with the learned potential PET-OMat", "space_group": "P2/m", "cell": {"a": 5.206, "b": 3.093, "c": 6.362, "beta": 90.88}, "sites": [["K", "1a", 0, 0, 0], ["Co", "1c", 0, 0, 0.5], ["Sn", "1h", 0.5, 0.5, 0.5], ["O", "2m", 0.3191, 0, 0.665], ["O", "2n", 0.1431, 0.5, 0.3427]]}}, "values": {"formation_energy_eV_per_atom": -1.674, "energy_above_hull_meV_per_atom": 34, "band_gap_eV": 2.92, "gap_is_direct": false, "least_direct_gap_eV": 3.07, "density_g_per_cm3": 4.72, "volume_Å3_per_atom": 14.1, "magnetic_order": "none", "formation_energy_with_spin_orbit_eV_per_atom": -1.672, "band_gap_with_spin_orbit_eV": 2.92, "least_direct_gap_with_spin_orbit_eV": 3.07, "dimensions_of_bonding": 3, "is_polar": false, "nearest_neighbours_Å": {"Co–O": 1.93, "Sn–O": 2.07, "K–O": 2.7}, "neighbours": {"K": "6 O (2 at 2.70 and 4 at 2.73 Å)", "Co": "6 O (2 at 1.93 and 4 at 1.98 Å) [CoO₆ octahedron, angles 79 to 101°]", "Sn": "6 O at 2.07 Å [SnO₆ octahedron, angles 81 to 99°]", "O1": "1 Co at 1.93 Å, 2 Sn at 2.07 Å and 1 K at 2.70 Å", "O2": "2 Co at 1.98 Å, 1 Sn at 2.07 Å and 2 K at 2.73 Å"}, "shortest_distances_of_other_pairs_Å": {"Co–Sn": 2.99, "K–K": 3.05, "Co–Co": 3.05, "Sn–Sn": 3.05, "K–Co": 3.14}, "lowest_mixture_of_other_formulas": [{"formula": "K2Sn3O7", "space_group": "Pnma", "share_of_atoms": 0.571, "formation_energy_eV_per_atom": -1.972, "structure_is_from": "the Materials Project"}, {"formula": "K3Co5O10", "space_group": "P1", "share_of_atoms": 0.214, "formation_energy_eV_per_atom": -1.373, "structure_is_from": "our own calculations"}, {"formula": "Co3O4", "space_group": "Fd-3m", "share_of_atoms": 0.167, "formation_energy_eV_per_atom": -1.309, "structure_is_from": "the Materials Project"}, {"formula": "KCoO2", "space_group": "P4/nmm", "share_of_atoms": 0.048, "formation_energy_eV_per_atom": -1.435, "structure_is_from": "the Materials Project"}], "energy_above_that_mixture_meV_per_atom": 34}, "notes_on_the_results": {"notes": ["Through its 6 O, Co shares edges with 2 Co and 4 Sn. Through its 6 O, Sn shares edges with 4 Co and 2 Sn. That count leaves out K.", "This is the lowest state found from five collinear starts. With the two compared states relaxed and with the full k-points, this state lies 464 meV per Co below parallel spins. Of the final runs with clear moments, the lowest is antiferromagnetic, with moments of up to 3.0 μB, and lies 455 meV per Co above the ground state.", "Occupations of the d shells' natural orbitals, out of 1 for each spin, with U = 2.3 eV on Co: Co, 1.00, 0.99 × 2, 0.33 × 2 in both spins.", "A run that starts from free atoms' orbitals, with high parallel spins, ends instead in another insulating state with moments of 3.0 μB. That lies 115 meV per atom above the lowest state that a search of the orbitals finds, with both on a starting guess that a learned potential had relaxed and DFT hadn't.", "The band gap is indirect, from the zone-boundary point k = (0.5, 0.5, −0.5) to the zone-boundary point k = (0.5, 0, −0.5). The least direct gap lies at the zone-boundary point k = (0.5, 0, −0.5). Here k is in the reciprocal axes of the conventional cell."]}, "run_times": {"relaxation_and_ground_state": ["r²SCAN+U single point, 12 runs: from 7 s (7 atoms, 60 k-points, light settings) to 41 s (7 atoms, 360 k-points, spin-polarised) on 4 vCPUs (Intel Xeon), summing to 4.0 min.", "r²SCAN+U single point, 3 runs (14 atoms, spin-polarised): from 9 s to 17 s (both of those: 96 k-points, light settings) on 16 vCPUs (Intel Xeon), summing to 38 s.", "r²SCAN+U search for the lowest filling of the orbitals, 2 runs (7 atoms, spin-polarised, light settings): 2.8 min (30 k-points) and 5.2 min (45 k-points) on 4 vCPUs (Intel Xeon).", "r²SCAN+U relaxation (7 atoms, 96 k-points, 5 steps): 11 s on 4 vCPUs (Intel Xeon).", "r²SCAN+U relaxation, 2 runs (spin-polarised, 7 steps): 12 s (7 atoms, 90 k-points) and 15 s (14 atoms, 48 k-points) on 16 vCPUs (Intel Xeon).", "r²SCAN+U single point with band energies, 2 runs (7 atoms, 378 k-points): 19 s (bands at 10 k-points) and 27 s (bands at 156 k-points) on 4 vCPUs (Intel Xeon).", "r²SCAN+U+SOC single point with band energies (7 atoms, 60 k-points, bands at 12 k-points): 17 s on 4 vCPUs (Intel Xeon).", "Together these used 70 vCPU-minutes."]}}